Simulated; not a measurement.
{"formula": "TlTaSe3", "space_group": "Pnma", "property": "electric field gradients and quadrupole couplings", "method": {"name": "r²SCAN+rVV10", "program": "dft", "known_error": "In our tests on 74 crystals, 83 quadrupole couplings of various elements lay typically 10% from the measured ones, and within 25% four times in five, though small ones can be far off."}, "notes": ["The gradients are for atoms at rest. Vzz is the tensor's principal value of largest size. A coupling is the size of eQVzz/h, for the isotope's tabulated quadrupole moment Q (Stone, IAEA, INDC(NDS)-0833, 2021). A site's number counts its element's sites in the structure's order.", "Spin–orbit coupling is left out, which can move the gradients at and beside Tl and Ta. In our tests it moved some heavy elements' by next to nothing, and Bi's in Bi₂Se₃ by over half.", "We haven't compared a gradient at Tl with measurement, so the known error doesn't cover it."], "caution": "Some of these results are doubtful; see the notes after them.", "structure": {"cell": {"a": 9.546, "b": 3.633, "c": 14.813}, "sites": [["Tl", "4c", -0.0225, 0.25, 0.1714], ["Ta", "4c", 0.1627, 0.25, 0.5714], ["Se", "4c", 0.027, 0.25, 0.3996], ["Se", "4c", 0.1825, 0.25, -0.0009], ["Se", "4c", 0.257, 0.25, 0.7197]], "relaxed_in": "r²SCAN+rVV10", "starting_structure": "a calculated one from the Materials Project"}, "values": {"sites": {"Tl": {"Vzz_1e21_V_per_m2": 6.41, "asymmetry": 0.71}, "Ta": {"Vzz_1e21_V_per_m2": -5.58, "asymmetry": 0.86, "Vzz_axis": "at 44° to its shortest bond (to Se)", "isotope": "181Ta", "quadrupole_coupling_size_MHz": 427, "highest_NQR_line_MHz": 84.4}, "Se1": {"Vzz_1e21_V_per_m2": 3.73, "asymmetry": 0.77}, "Se2": {"Vzz_1e21_V_per_m2": -6.41, "asymmetry": 0.12}, "Se3": {"Vzz_1e21_V_per_m2": -12.2, "asymmetry": 0.57}}}, "ground_state": {"method": "r²SCAN+rVV10", "program": "dft", "energy_above_hull_meV_per_atom": 0, "magnetic_order": "none"}, "notes_on_the_results": {"notes": ["By Löwdin's projections, Ta's d orbitals hold 3.62 electrons, and dxy + dx²−y² − (dxz + dyz)/2 − dz² is −0.03, with z along the axis of Vzz. These counts move charge from anions to cations, so they compare only between sites with like neighbours, and to about 0.03 electron. A positive imbalance makes Vzz more positive, but uneven p orbitals, which aren't counted, often outweigh it.", "Where the asymmetry is near 1, Vzz's sign and axis say little.", "The remaining notes are on the crystal's structure and ground state.", "The ground state's band edges weren't searched for again with spin–orbit coupling, so its gap with that may be too wide.", "In r²SCAN+rVV10, a gap as narrow as this crystal's is often half the real one, or less."]}, "run_times": {"this_property": ["r²SCAN+rVV10 single point with electric field gradients (20 atoms, 84 k-points): 21 s on 16 vCPUs (AMD EPYC).", "r²SCAN+rVV10 single point (20 atoms, 84 k-points): 24 s on 16 vCPUs (AMD EPYC).", "Together these used 12 vCPU-minutes."]}}